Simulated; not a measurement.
{"formula": "NbCoSb", "space_group": "F-43m", "property": "optical response and colour of a metal", "method": {"name": "r²SCAN", "program": "dft", "known_error": "In our tests on 21 metals, its reflectance near 633 nm missed the measured one by 4 percentage points in the median, but by 19 to 28 in copper, TiN and AuAl₂, and in an earlier test by 38 in VN."}, "notes": ["The spectrum is that of independent particles, without local fields or spin–orbit coupling. The free electrons' damping isn't calculated, but taken as 0.1 eV. The transitions between bands are smeared by 0.1 eV, and their lifetimes, which would smooth peaks and dips, are left out.", "A reflectance is a flat surface's at normal incidence, and the colour is that of its mirror reflection in daylight. They and ε are means over polarisations. The film is free-standing and has that mean ε, and the sunlight is AM1.5G. The sphere is far smaller than the wavelength, and a value for a range is a mean over photon energy. The dip is the lowest clear local minimum from 390 to 750 nm, and its place is only rough.", "These are the figures of the magnetic order that is given, and can change much with that order. The plasma energy and colour can be far off if the moments are false.", "The lowest plasmon is taken as the first energy at which ε₁ rises through zero with an ε₂ under 2, or under 5 if that zero is sharp. The strongest peak of energy loss can lie far higher. Over 8 eV ε₁ often grazes zero, so the plasmon can be many eV wide, and another zero could have counted. Its energy hasn't been tested against measurement.", "The remaining notes are on the crystal's structure and ground state.", "r²SCAN puts the magnetic metals Cr, Fe and Co too low in energy beside many of their compounds, so one that has been made can seem unstable, most of all where that element is among its competing phases.", "r²SCAN can give a metal moments that are too large, or that the real one lacks, and can choose the wrong order."], "values": {"unscreened_plasma_energy_of_free_electrons_eV": 3.02, "lowest_plasmon_eV": 18.81, "interband_onset_eV": null, "reflectance_percent": {"450 nm": 56, "550 nm": 59, "633 nm": 50, "650 nm": 48}, "permittivity_at_633_nm": {"ε1": 32, "ε2": 10}, "dip_in_reflectance": {"wavelength_nm": 400, "reflectance_percent": 48}, "interband_ε2": {"0.5 eV": 8.2, "0.75 eV": 7.7, "1 eV": 6.2, "1.25 eV": 6.7, "1.5 eV": 6.0, "2 eV": 13, "3 eV": 17, "5 eV": 10}, "colour_CIELAB": {"L*": 80, "a*": -7, "b*": 1, "C*": 7}, "sunlight_absorbed_by_an_opaque_piece_percent": 53, "daylight_through_a_10_nm_film_percent": 12, "absorption_of_a_small_sphere_in_water_um2_per_um3": {"400 to 700 nm": 7.4, "700 to 1350 nm": 2.4}, "mean_interband_ε2_from_800_to_2500_nm": 6.9}, "structure": {"cell": {"a": 5.947}, "sites": [["Nb", "4a", 0, 0, 0], ["Co", "4c", 0.25, 0.25, 0.25], ["Sb", "4b", 0.5, 0.5, 0.5]], "relaxed_in": "r²SCAN", "starting_structure": "a calculated one from the Materials Project"}, "ground_state": {"method": "r²SCAN", "program": "dft", "energy_above_hull_meV_per_atom": 159, "magnetic_order": "ferromagnetic"}, "notes_on_the_results": {"notes": ["The mean ε₁ first rises through zero at 0.75 eV, but with an ε₂ of 9.9 that is too damped to count as a plasmon. The lowest zero that is sharp, or has little loss, is the plasmon at 18.81 eV.", "Up to 8 eV, the mean ε₂ of the transitions between bands has local peaks of 41 at 2.4 eV and 7.3 at 7.7 eV. It is already over 1 at 0.3 eV, the lowest energy that is looked at, so no onset is given. A clear window, in which it stays under 1 just above the plasmon, is looked for only where the plasmon lies under 5 eV.", "Between 0.5 and 5 eV, a small sphere of it in water absorbs with its most prominent peak at 0.76 eV, where its cross-section for each volume is 7.2 μm² per μm³ and ε is 0.54 + 9.5i. By 5 eV that cross-section has risen further, to 49. The sphere's plasmon needs ε₁ near −3.5 and a small ε₂."]}, "run_times": {"this_property": ["r²SCAN single point with independent-particle optics (3 atoms, 16×16×16 k-mesh, 27 empty bands, spin-polarised): 2.0 min on 4 vCPUs (AMD EPYC)."]}}